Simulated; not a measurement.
{"formula": "MgMn2Ni9", "space_group": "P4/mmm", "property": "magnetocrystalline anisotropy and orbital moments", "method": {"name": "r²SCAN with spin–orbit coupling, in the projected form, by second variation, summed by tetrahedra", "program": "dft", "known_error": "On 20 ferromagnetic metals in our tests, given their measured structures and orders, it had the measured easy direction for 16 and the anisotropy constant within a factor of two for 10, but another order can reverse its sign. r²SCAN has no unique form for spins that can tilt. On 60 random magnets with small cells, in the DFT code but with smearing, older PAW data and coarser k-meshes, the spin–orbit part in its multicollinear form, which we trust less, differed from the projected form's by a median of 21%, and had the other sign for 6. In the projected form, second variation came within 10% of self-consistent runs for 56 of the 58 of those that had both."}, "notes": ["The anisotropy is for 0 K, and includes the dipolar energy. We haven't tested the orbital moments against measurements.", "An element's sites are numbered as they come in the structure.", "The remaining notes are on the crystal's structure and ground state.", "r²SCAN can give a metal moments that are too large, or that the real one lacks, and can choose the wrong order."], "values": {"anisotropy_constant_MJ_per_m3": -0.14, "anisotropy_energy_meV_per_magnetic_atom": -0.012, "easy_plane_at_right_angles_to": "c", "direction_is_clear_of_the_k_point_error": true, "field_that_turns_it_out_of_the_plane_T": 0.34, "spin_magnetisation_T": 1.03, "orbital_moments_μB": {"spins along c": {"Mn": 0.013, "Ni1": 0.028, "Ni2": 0.038, "Ni3": 0.035, "Ni4": 0.032}, "spins along a": {"Mn": 0.012, "Ni1": 0.03, "Ni2": 0.037, "Ni3": 0.035, "Ni4": 0.032}}}, "structure": {"cell": {"a": 3.569, "c": 10.67}, "sites": [["Mg", "1a", 0, 0, 0], ["Mn", "2g", 0, 0, 0.3347], ["Ni", "1c", 0.5, 0.5, 0], ["Ni", "2e", 0, 0.5, 0.5], ["Ni", "2h", 0.5, 0.5, 0.3352], ["Ni", "4i", 0, 0.5, 0.1717]], "relaxed_in": "r²SCAN", "starting_structure": "a calculated one from the Alexandria database"}, "ground_state": {"method": "r²SCAN", "program": "dft", "energy_above_hull_meV_per_atom": 38, "magnetic_order": "ferromagnetic"}, "notes_on_the_results": {"notes": ["Spin–orbit coupling is added to the collinear state by second variation. In r²SCAN the spin moments within atomic spheres are Mg −0.04, Mn 3.51, Ni1 0.45, Ni2 0.74, Ni3 0.71, Ni4 0.58 μB. The magnetic atoms are taken to be those of Mn, Ni2, Ni3 and Ni4.", "The spins lie in the plane at right angles to c. Along c they cost 0.0118 meV per magnetic atom more, so K = −0.139 MJ/m³, to within about 0.020 from the k-points and how they are summed.", "In meV per magnetic atom, the energy along a less that along c is made of −0.0020 from spin–orbit coupling in second variation with smearing, −0.0002 from removing the smearing and −0.0097 from the dipolar fields between the atoms (without a sample's shape). Half the change in each element's spin–orbit energy is Mg +0.0001, Mn −0.0010, Ni −0.0010. That splits what two elements cause together equally between them, and would add up to the first part if second order were exact.", "Orbital moments are means over a site's atoms, projected on orthogonalised (Löwdin) atomic orbitals, in second variation, and positive where parallel to the atom's spin.", "As a magnet it has no easy axis, and so no magnetic hardness.", "The dipolar part is summed over the spin density of the run without spin–orbit coupling. It leaves out each atom's field on itself, taking an atom to be all the points that lie nearest to it.", "In its projected form, r²SCAN sees the spin density only along the direction that is being tested, so a tilt of the spins away from that direction has no exchange field.", "The finest k-mesh has 2,304 points. The directions' energies are summed on it by tetrahedra, which have no smearing but converge more slowly with the k-mesh. The density, the spin and orbital moments and the elements' shares have a Gaussian smearing of 0.1 eV. The PAW data and the cutoff, of 528 eV, are the defaults of the DFT code."]}, "run_times": {"this_property": ["r²SCAN single point (12 atoms, 288 k-points, spin-polarised): 49 s on 4 vCPUs (Intel Xeon).", "NumPy and SciPy, dipolar sum over the spin density: 10 s on 4 vCPUs (Intel Xeon).", "r²SCAN single point with force-theorem magnetic anisotropy, continued from the converged state (12 atoms, 288 k-points, 2,304-point k-mesh for the non-self-consistent bands, spin-polarised): 8.2 min on 4 vCPUs (Intel Xeon).", "Together these used 37 vCPU-minutes."]}}